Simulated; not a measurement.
{"formula": "AgAuF6", "space_group": "P312", "property": "second-order optical susceptibility", "method": {"name": "r²SCAN perturbation theory to third order, for the electrons at low frequency with the ions held", "program": "The DFT code, with our own scripts for the figures over directions", "known_error": "In our tests on CdTe, ZnGeP₂, GaAs and ZnO, whose gaps in r²SCAN are under 1.5 eV, the largest entries were 1.2, 1.2, 1.35 and 3.2 times those measured with infrared light (ZnO's by Zu et al., arXiv:2304.14532), and a smaller entry was far rougher."}, "notes": ["The response has local fields but no excitons, and keeps r²SCAN's own gap, which is about 0.9 eV on its k-mesh, though a mesh can miss the band edges.", "d is half of χ⁽²⁾, in Voigt's notation with x along a and z along c. Symmetry, and Kleinman's at low frequency, gives the entries that aren't listed, and all change sign in the inverted crystal.", "A powder's d is Kurtz and Perry's root mean square over orientations, which ignores phase matching. The largest d is a size, without its sign.", "A direction in square brackets is a lattice vector's.", "The values leave out spin–orbit coupling.", "The remaining notes are on the crystal's structure and ground state.", "r²SCAN puts Cu's and Ag's filled d levels too high, so such a compound's gap is typically 1 to 2 eV too narrow, and can close."], "structure": {"cell": {"a": 5.133, "c": 5.146}, "sites": [["Ag", "1a", 0, 0, 0], ["Au", "1d", "1/3", "2/3", 0.5], ["F", "6l", 0.0303, 0.3598, 0.2741]], "relaxed_in": "r²SCAN", "starting_structure": "a calculated one from the Alexandria database"}, "values": {"powder_d_pm_per_V": 277, "largest_d_with_pump_and_harmonic_polarised_alike_pm_per_V": 401, "light_polarised_for_that_d": "along [1 −1 0]", "d_pm_per_V": {"d22": -401}, "refractive_indices_for_light_polarised": {"across c": 2.844, "along c": 3.48}, "miller_ratio_pm_per_V": 0.462}, "ground_state": {"method": "r²SCAN", "program": "dft", "energy_above_hull_meV_per_atom": 0, "magnetic_order": "none"}, "notes_on_the_results": {"notes": ["Miller's ratio is the powder's d over the cube of the mean linear susceptibility. The run bounds its own numerical error at 0.04 pm/V in an entry of d."]}, "run_times": {"this_property": ["r²SCAN DFPT Raman tensors and χ⁽²⁾ with their ground state (8 atoms, 5×5×5 k-mesh, 7×7×7 k-mesh for the density and further k-points of its own for the field's response): 70 s on 16 vCPUs (AMD EPYC)."]}}